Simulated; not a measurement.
{"formula": "CrSn4Se8", "space_group": "R-3m", "property": "orbital make-up of the electronic states", "method": {"name": "r²SCAN+rVV10, with Löwdin's projections of the states", "program": "our DFT code", "known_error": "In our tests on 61 crystals, our DFT code and VASP agreed within 0.05 eV on a centre and 1 point on a share nine times in ten, but another choice of orbitals often changes a share by 10 to 60% of itself, and typically moves a centre by 0.1 eV, or by 0.3 for an early metal's d and 0.7 for a metal's p."}, "notes": ["Our DFT code projects the states on free atoms' orbitals, made orthogonal by Löwdin's method, and our own script averages over energy, so counts and shares are approximate.", "A shell's centre is the mean energy of the middle 80% of its filled states, over all its element's atoms, and its marks are the means around their 10% and 90% points. Its count includes its share of the bonds, so a formally empty shell has one too.", "Energies are from the Fermi level, and states are counted down to −17 eV. A shell may have gaps between its marks, so its centre is a mean and needn't be a level. Weight in a distant band can pull a mark far out, and the centre too.", "Densities of states are of both spins, and are converged to about 5%, except beside narrow peaks and in dips. Those at the Fermi level are averaged over about 0.1 eV, so beside a steep edge they take in its tail.", "The rest of the states lies in shells that aren't named, such as most elements' outer s, or in no orbital, as between the atoms. Most metals' empty p shells aren't projected on, so their neighbours' counts and shares take in part of that weight.", "These states are calculated without spin–orbit coupling, which would split Se 4p and Sn 5p.", "The remaining notes are on the crystal's structure and ground state.", "Without a U, r²SCAN+rVV10 can turn an insulating sulfide or selenide with moments into a metal, as r²SCAN did GaV₄S₈ in our tests, though most such metals had no gap in HSE06 either.", "r²SCAN+rVV10 can give a metal moments that are too large, or that the real one lacks, and can choose the wrong order."], "values": {"filled_shells": {"Cr 3d": {"electrons_per_atom": 4.8, "centre_eV": -2.52, "lower_mark_eV": -5.0, "upper_mark_eV": -1.1}, "Sn 5s": {"electrons_per_atom": 1.5, "centre_eV": -7.47, "lower_mark_eV": -12.1, "upper_mark_eV": -2.0}, "Sn 5p": {"electrons_per_atom": 2.0, "centre_eV": null, "lower_mark_eV": null, "upper_mark_eV": -2.5}, "Se 4p": {"electrons_per_atom": 4.5, "centre_eV": -3.27, "lower_mark_eV": -6.4, "upper_mark_eV": -1.4}}, "states_at_the_fermi_level_per_eV_per_atom": 0.29, "mean_states_per_eV_per_atom_in_ranges_from_the_fermi_level": {"−1.5 to 0 eV": 0.31, "−0.3 to 0 eV": 0.21, "0 to 0.3 eV": 0.33, "0 to 1.5 eV": 0.36}, "shares_at_the_fermi_level_percent": {"Se 4p": 40, "Cr 3d": 24, "Sn 5s": 19, "Sn 5p": 10, "the rest": 6}, "states_at_the_fermi_level_per_eV_per_atom_of_its_element": {"Cr 3d": 0.91, "Sn 5s": 0.18, "Sn 5p": 0.092, "Se 4p": 0.19}}, "structure": {"cell": {"a": 7.797, "c": 18.627}, "sites": [["Cr", "3a", 0, 0, 0], ["Sn", "3b", 0, 0, 0.5], ["Sn", "9d", 0.5, 0, 0.5], ["Se", "6c", 0, 0, 0.2514], ["Se", "18h", 0.1583, 0.8417, 0.0777]], "relaxed_in": "r²SCAN+rVV10", "starting_structure": "a calculated one from the Alexandria database"}, "ground_state": {"method": "r²SCAN+rVV10", "program": "our DFT code", "energy_above_hull_meV_per_atom": 45, "magnetic_order": "antiferromagnetic"}, "notes_on_the_results": {"notes": ["Part of Sn 5p lies far down, among the s bands, which pull its lower mark down to −13.9 eV, and can pull its centre too, which comes out at −5.86 eV, so neither is given as a value.", "Within 1.5 eV of the Fermi level the density of states, per eV and atom and averaged over about 0.1 eV, is highest (1.10) at −1.45 eV. Within 1.5 eV of the Fermi level it is lowest (0.015) at −0.65 eV."]}, "run_times": {"this_property": ["Our DFT code, r²SCAN+rVV10 single point with density of states (26 atoms, 100 k-points, 486-point k-mesh for the density of states, spin-polarised): 5.8 min on 16 vCPUs (Intel Xeon)."]}}